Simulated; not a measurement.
{"formula": "Cs5AgSb2", "space_group": "R-3m", "property": "refractive index and optical absorption", "method": {"name": "r²SCAN+rVV10 by independent particles, moved to HSE06's gap, without excitons, local fields, phonons or spin–orbit coupling", "program": "dft", "known_error": "In our tests on 54 crystals with direct gaps over 1.2 eV, it missed the refractive index measured below the gap by 3% on average, while Abbe numbers were about a quarter too high, and absorption near the edge was often only half the measured."}, "notes": ["If p, d or f levels of Sb form a band edge, spin–orbit coupling mixes them, which can brighten a weak or forbidden transition, though not one that parity forbids.", "The onsets share the error of HSE06's gap. In our tests on 80 compounds of Cu or Ag, HSE06 missed the measured gap by 0.35 eV on average, and was usually too narrow.", "Coordinates of k are in the reciprocal axes of the conventional cell.", "The remaining notes are on the crystal's structure and ground state.", "The gap in r²SCAN+rVV10 is typically 20 to 30% too narrow, by our tests."], "caution": "Some of these results are doubtful; see the notes after them.", "values": {"refractive_index_at_long_wavelengths": 2.58, "electronic_permittivity": 6.65, "refractive_index_at_589_nm": 3.41, "refractive_index_at_589_nm_by_polarisation": {"across c": 3.17, "along c": 3.85}, "birefringence_at_long_wavelengths": 0.293, "birefringence_at_589_nm": 0.677, "abbe_number": null, "onset_of_direct_absorption_at_1_per_μm_eV": 1.92, "onset_above_band_gap_eV": 0.4, "onset_of_direct_absorption_at_10_per_μm_eV": 2.17, "direct_absorption_at_589_nm_per_μm": 8.3, "efficiency_of_an_ideal_solar_cell_0.5_μm_thick_by_direct_absorption_percent": 18.3}, "structure": {"cell": {"a": 6.421, "c": 30.052}, "sites": [["Cs", "3a", 0, 0, 0], ["Cs", "6c", 0, 0, 0.1379], ["Cs", "6c", 0, 0, 0.2836], ["Ag", "3b", 0, 0, 0.5], ["Sb", "6c", 0, 0, 0.4113]], "relaxed_in": "r²SCAN+rVV10", "starting_structure": "a calculated one from the Alexandria database"}, "ground_state": {"method": "r²SCAN+rVV10", "program": "dft", "energy_above_hull_meV_per_atom": 0, "magnetic_order": "none"}, "notes_on_the_results": {"notes": ["Every transition is moved up by 0.27 eV, which makes the least direct gap 1.90 eV, as in HSE06. The band gap in HSE06 is 1.52 eV, and without phonons nothing is absorbed between the two.", "The transition across r²SCAN+rVV10's least direct gap, at the zone-boundary point k = (0.5, 0, 0.5), is weak: its Kane energy 2|p|²/m is 0.70 eV, as a mean over polarisations (1.0 across c and 0.00 along c). The first transition at that point whose mean Kane energy is 1 eV or more lies 0.96 eV higher.", "The polarisations' onsets lie close together: their spread, from where one reaches 1 per μm to where all do, is 0.01 eV.", "Up to 9 eV, the mean ε₂, smoothed by 0.1 eV, has peaks of 8.7 at 2.6 eV and 9.9 at 3.5 eV.", "Light of 589 nm lies above the direct gap, so the index there is the real part of a complex one, which we haven't tested and which can change fast with the wavelength. The mean index rises by 0.1004 from 656 to 486 nm, for an Abbe number of 24.1, which doesn't count, since the crystal absorbs at or near those wavelengths.", "Sunlight (AM1.5G) offers 28.4 mA/cm² above the band gap of 1.52 eV, of which a film 500 nm thick on a mirror, with no reflection at its front, absorbs 16.5 by direct transitions. With only the radiative loss of a perfect absorber with that gap, a film's efficiency would be 18.3%. With so indirect a gap a real film also absorbs with a phonon's help, as silicon does, and could be far more efficient."]}, "run_times": {"this_property": ["HSE06 single point with band energies (8 atoms, 49 k-points, bands at 3 k-points): 14 s on 16 vCPUs (AMD EPYC).", "r²SCAN+rVV10 single point with independent-particle optics (8 atoms, 49 k-points, 106 bands, k·p interpolation between the k-points): 61 s on 4 vCPUs (Intel Xeon).", "r²SCAN+rVV10 single point with independent-particle optics (8 atoms, 49 k-points, 1 k-point for the optics, 19 empty bands): 38 s on 4 vCPUs (Intel Xeon).", "Together these used 10 vCPU-minutes."]}}